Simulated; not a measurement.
{"formula": "C24H12Br2F8N6O2", "space_group": "P-1", "property": "refractive index and optical absorption", "method": {"name": "r²SCAN+rVV10 by independent particles, moved to HSE06's gap, without excitons, local fields, phonons or spin–orbit coupling", "program": "dft", "known_error": "In our tests on three crystals of molecules or rare-gas atoms the refractive index was 6 to 9% too high, partly because their relaxed cells are denser than the measured ones."}, "notes": ["Local fields, which are strong in a molecule or a molecular ion, would lower the index most along its bonds, and can halve the birefringence, though they hardly changed a carbonate's.", "The onsets rest on HSE06's gap, which is too narrow in such crystals, and leave out excitons, which lower a real edge and so take back much of that error, or reverse it. In our two tests, that gap lay 0.3 and 0.4 eV above the measured edge of absorption.", "Coordinates of k are in the reciprocal axes of the conventional cell.", "The remaining notes are on the crystal's structure and ground state.", "In a crystal of molecules, the gap in r²SCAN+rVV10 was typically 35 to 45% narrower than by G₀W₀ in our tests."], "caution": "Some of these results are doubtful; see the notes after them.", "structure": {"cell": {"a": 8.203, "b": 8.2, "c": 9.772, "alpha": 104.92, "beta": 102.56, "gamma": 101.01}, "sites": [["C", "2i", 0.0118, 0.2703, 0.2056], ["C", "2i", 0.0718, 0.4018, 0.3398], ["C", "2i", 0.0907, 0.1325, 0.1852], ["C", "2i", 0.1876, 0.1781, 0.7614], ["C", "2i", 0.197, 0.3116, 0.8852], ["C", "2i", 0.2091, 0.3936, 0.4479], ["C", "2i", 0.2237, 0.1319, 0.3013], ["C", "2i", 0.3127, 0.0854, 0.7633], ["C", "2i", 0.3302, 0.3622, 0.0165], ["C", "2i", 0.3324, 0.5068, 0.1393], ["C", "2i", 0.4475, 0.135, 0.8917], ["C", "2i", 0.456, 0.2687, 0.0149], ["H", "2i", 0.0159, 0.512, 0.3608], ["H", "2i", 0.094, 0.7287, 0.8823], ["H", "2i", 0.231, 0.5746, 0.1242], ["H", "2i", 0.2633, 0.496, 0.5535], ["H", "2i", 0.284, 0.0243, 0.2889], ["H", "2i", 0.4605, 0.2766, 0.5526], ["O", "2i", 0.4317, 0.6964, 0.3621], ["N", "2i", 0.0471, 0.9898, 0.0556], ["N", "2i", 0.2834, 0.2611, 0.4288], ["N", "2i", 0.4515, 0.5558, 0.2622], ["Br", "2i", 0.3065, 0.9067, 0.5976], ["F", "2i", 0.0561, 0.1397, 0.6412], ["F", "2i", 0.0716, 0.3954, 0.8771], ["F", "2i", 0.4071, 0.6917, 0.8684], ["F", "2i", 0.4238, 0.943, 0.102]], "relaxed_in": "r²SCAN+rVV10", "starting_structure": "a measured one from the Crystallography Open Database"}, "values": {"refractive_index_at_long_wavelengths": 1.85, "electronic_permittivity": 3.42, "refractive_index_at_589_nm": 1.94, "refractive_index_at_589_nm_by_polarisation": {"at 49° from c": 1.52, "at 34° from a": 1.86, "at 44° from c": 2.35}, "birefringence_at_long_wavelengths": 0.686, "birefringence_at_589_nm": 0.834, "abbe_number": 11, "onset_of_direct_absorption_at_1_per_μm_eV": 2.99, "onset_above_band_gap_eV": 0.0, "onset_of_direct_absorption_at_10_per_μm_eV": 3.67, "direct_absorption_at_589_nm_per_μm": 0, "efficiency_of_an_ideal_solar_cell_0.5_μm_thick_by_direct_absorption_percent": 3.2}, "ground_state": {"method": "r²SCAN+rVV10", "program": "dft", "energy_above_hull_meV_per_atom": 413, "magnetic_order": "none"}, "notes_on_the_results": {"notes": ["Every transition is moved up by 0.93 eV, which makes the least direct gap 2.99 eV, as in HSE06. That is also its band gap.", "The transition across r²SCAN+rVV10's least direct gap, at a point near k = (0.36, 0.32, 0.11), is weak: its Kane energy 2|p|²/m is 0.02 eV, as a mean over polarisations. The first transition at that point whose mean Kane energy is 1 eV or more lies 0.85 eV higher.", "Some polarisation reaches 1 per μm at 2.99 eV, but from 3.29 to 3.46 eV none does, and only at 4.24 eV do they all. The first polarisation lies at 43° from a and the last at 37° from b, 42° apart. In between, the strongest absorption falls back to 0.00 per μm, at 3.39 eV.", "Up to 10 eV, the mean ε₂, smoothed by 0.1 eV, has 6 peaks, of which the lowest in energy and the most prominent are 4.7 at 3.9 eV, 5.1 at 4.3 eV, 1.9 at 5.6 eV and 2.4 at 6.9 eV.", "Sunlight (AM1.5G) offers 1.9 mA/cm² above the band gap of 2.99 eV, of which a film 500 nm thick on a mirror, with no reflection at its front, absorbs 1.3. With only the radiative loss of a perfect absorber with that gap, a film's efficiency would be 3.2%.", "A weaker band lies below the main absorption, and the onset at 1 per μm may be either's."]}, "run_times": {"this_property": ["HSE06 single point with band energies (54 atoms, 18 k-points, bands at 8 k-points): 39 s on 32 vCPUs (Intel Xeon).", "r²SCAN+rVV10 single point with independent-particle optics (54 atoms, 36 k-points, 249 bands, k·p interpolation between the k-points): 48 s on 16 vCPUs (Intel Xeon).", "r²SCAN+rVV10 single point with independent-particle optics (54 atoms, 36 k-points, 1 k-point for the optics, 72 empty bands): 30 s on 16 vCPUs (Intel Xeon).", "Together these used 42 vCPU-minutes."]}}